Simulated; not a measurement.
{"formula": "Sc5TiAu6", "space_group": "Immm", "property": "magnetic ground state among collinear orders", "method": {"name": "r²SCAN", "program": "dft", "known_error": "On metals with no moment on V to Ni or in an f shell in our tests, it told rightly whether a magnet has a net moment or is an antiferromagnet in 4 of 7, gave moments to 7 of 18 that have no magnetic order, and made weak magnets' moments several times too large. Its competing phases and elements may have used any of our builds. Put on one zero, their energies agreed within 0.13 meV per atom in nine of ten, but about one magnetic run in fifty ended in another state."}, "notes": ["The moments are spins alone, and a site's is that within a sphere whose radius is about 0.4 of its atom's shortest bond.", "A label such as Sc1 counts that element's sites, in the structure's order.", "The values with spin–orbit coupling rest on a further run, with no atom moved and the spins started along c. All the others leave it out.", "The polarisation is averaged over about 0.1 eV.", "r²SCAN can give a metal moments that are too large, or that the real one lacks, and can choose the wrong order."], "caution": "Some of these results are doubtful; see the notes after them.", "values": {"magnetic_order": "ferromagnetic", "kind_of_order_is_decided_in_this_method": false, "net_moment_μB_per_formula_unit": 2.28, "magnetisation_T": 0.12, "site_moments_μB": {"Sc1": 0.07, "Sc2": 0.11, "Ti": 1.46}, "spin_polarisation_at_fermi_level_percent": 17, "with_spin_orbit": {"sizes_of_spin_moments_μB": {"Ti": 1.44}, "net_spin_moment_μB_per_formula_unit": 2.26}, "without_it_on_the_same_k_points": {"sizes_of_spin_moments_μB": {"Ti": 1.45}, "net_spin_moment_μB_per_formula_unit": 2.28}, "list_of_orders": [{"order": "parallel spins", "energy_meV_per_magnetic_atom": 0}, {"order": "spins opposed in none of the Ti–Ti pairs at 4.74 Å, none at 6.86 Å and all at 8.18 Å", "energy_meV_per_magnetic_atom": 2.8}, {"order": "spins opposed in none of the Ti–Ti pairs at 4.74 Å, all at 6.86 Å and half at 8.18 Å", "energy_meV_per_magnetic_atom": 5.6}, {"order": "spins opposed in all of the Ti–Ti pairs at 4.74 Å, none at 6.86 Å and half at 8.18 Å", "energy_meV_per_magnetic_atom": 6.5}]}, "structure": {"cell": {"a": 4.737, "b": 6.864, "c": 14.072}, "sites": [["Sc", "2a", 0, 0, 0], ["Sc", "4i", 0, 0, 0.3477], ["Sc", "4j", 0.5, 0, 0.1728], ["Ti", "2d", 0.5, 0, 0.5], ["Au", "4h", 0, 0.2761, 0.5], ["Au", "8l", 0, 0.2387, 0.1704]], "relaxed_in": "r²SCAN", "starting_structure": "a calculated one from the Alexandria database"}, "ground_state": {"method": "r²SCAN", "program": "dft", "energy_above_hull_meV_per_atom": 37}, "notes_on_the_results": {"notes": ["By their coarse meshes of k-points, the list's energies can be several meV off.", "The magnetic order is undecided, since the lowest states are too close to rank with confidence. One of them has opposed spins and no net moment, and the values are for another.", "This is the lowest state found from seven collinear starts. The list's distances and energies, per Ti, are from rougher runs with fewer k-points, on the structure relaxed from parallel spins. With the full k-points, and relaxed only where that promised a gain, the best other state lies 1.5 meV per Ti higher. The list leaves out further states, from +8.5 up."]}}